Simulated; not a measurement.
{"formula": "SrBiCuS3", "space_group": "P2_1/m", "property": "orbital make-up of the electronic states", "method": {"name": "r²SCAN, with Löwdin's projections of the states", "program": "our DFT code", "known_error": "In our tests on 61 crystals, our DFT code and VASP agreed within 0.05 eV on a centre and 1 point on a share nine times in ten, but another choice of orbitals often changes a share by 10 to 60% of itself, and typically moves a centre by 0.1 eV, or by 0.3 for an early metal's d and 0.7 for a metal's p."}, "notes": ["Our DFT code projects the states on free atoms' orbitals, made orthogonal by Löwdin's method, and our own script averages over energy, so counts and shares are approximate.", "A shell's centre is the mean energy of the middle 80% of its filled states, over all its element's atoms, and its marks are the means around their 10% and 90% points. Its count includes its share of the bonds, so a formally empty shell has one too.", "Energies are from the valence-band top, and states are counted down to −12 eV, or −17 for Bi 6s, Bi 6p and S 3p. A shell may have gaps between its marks, so its centre is a mean and needn't be a level. Weight in a distant band can pull a mark far out, and the centre too.", "The shares of the highest filled and the lowest empty state are means over any states that are degenerate with them. Those within 0.3 eV can differ, since a flatter band nearby can outweigh that state.", "The rest of the states lies in shells that aren't named, such as most elements' outer s, or in no orbital, as between the atoms. Most metals' empty p shells aren't projected on, so their neighbours' counts and shares take in part of that weight.", "The empty d shell of Sr is projected on for the shares, and not for the counts.", "The d shell of Sr is wide enough to take in part of the neighbours' states, so its weight in the filled states can be too high.", "These states are calculated without spin–orbit coupling, which would split Bi 6p, and could mix or swap the make-up of the band edges.", "The remaining notes are on the crystal's structure and ground state.", "The ground state's two gaps alone don't show whether spin–orbit coupling has inverted the bands.", "r²SCAN puts Cu's and Ag's filled d levels too high, so such a compound's gap is typically 0.6 to 1.1 eV too narrow, and can close.", "With spin–orbit coupling a gap in r²SCAN is usually too narrow, unless the bands are inverted, so it needn't be nearer the real one than the gap without."], "caution": "The crystal's structure or ground state is in some doubt; see the notes after the results.", "values": {"filled_shells": {"Bi 6s": {"electrons_per_atom": 2.0, "centre_eV": -10.79, "lower_mark_eV": -14.4, "upper_mark_eV": -3.4}, "Bi 6p": {"electrons_per_atom": 2.1, "centre_eV": null, "lower_mark_eV": null, "upper_mark_eV": -3.1}, "Cu 3d": {"electrons_per_atom": 9.8, "centre_eV": -1.94, "lower_mark_eV": -3.8, "upper_mark_eV": -0.7}, "S 3p": {"electrons_per_atom": 5.0, "centre_eV": -3.32, "lower_mark_eV": -5.2, "upper_mark_eV": -1.2}}, "shares_within_0.3_eV_of_the_valence_band_top_percent": {"Cu 3d": 49, "S 3p": 45, "Sr 4d": 3, "the rest": 3}, "shares_within_0.3_eV_of_the_conduction_band_bottom_percent": {"Bi 6p": 58, "S 3p": 13, "Sr 4d": 4, "Cu 3d": 2, "the rest": 23}, "shares_of_the_highest_filled_state_percent": {"Cu 3d": 50, "S 3p": 47, "Sr 4d": 2, "the rest": 1}, "shares_of_the_lowest_empty_state_percent": {"Bi 6p": 55, "S 3p": 10, "Sr 4d": 3, "Cu 3d": 2, "the rest": 30}}, "structure": {"cell": {"a": 8.471, "b": 3.974, "c": 8.665, "beta": 102.6}, "sites": [["Sr", "2e", 0.178, 0.25, 0.2358], ["Bi", "2e", 0.6661, 0.25, 0.1688], ["Cu", "2e", 0.08, 0.25, 0.5825], ["S", "2e", 0.1057, 0.25, 0.8637], ["S", "2e", 0.5728, 0.25, 0.8331], ["S", "2e", 0.7949, 0.25, 0.4936]], "relaxed_in": "r²SCAN", "starting_structure": "a calculated one from the Alexandria database"}, "ground_state": {"method": "r²SCAN", "program": "our DFT code", "energy_above_hull_meV_per_atom": 15, "magnetic_order": "none"}, "notes_on_the_results": {"notes": ["Part of Bi 6p lies far down, among the s bands, which pull its lower mark down to −13.2 eV, and can pull its centre too, which comes out at −5.48 eV, so neither is given as a value.", "The remaining notes are on the crystal's structure and ground state.", "The crystal lies 15 meV per atom above another structure of this formula, one built by analogy with a form of SrLaCuS₃, in space group Pnma."]}, "run_times": {"this_property": ["Our DFT code, r²SCAN single point with density of states, 2 runs (12 atoms, 63 k-points, 686-point k-mesh for the density of states): 28 to 31 s each on 16 vCPUs (AMD EPYC).", "Of these, the runs added for the analysis of the shells (methods run: r²SCAN) used 8.3 vCPU-minutes.", "Of these, the runs added for the analysis of the band edges (methods run: r²SCAN) used 7.5 vCPU-minutes.", "A calculation may also rest on runs that weren't added for it."]}}